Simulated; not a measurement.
{"formula": "C16H16O5S", "space_group": "P-1", "property": "point defect", "of": {"defect": "F on O's site", "site": ["O", "2i", 0.0983, 0.2287, 0.453]}, "method": {"name": "HSE06 supercell at one k-point, with the atoms held where r²SCAN+rVV10 left them after a search in PBEsol, and corrected for its size", "program": "VASP 6.6.1, with our DFT code for the band gap and the permittivities, and pydefect 0.10.1 for the correction"}, "notes": ["Charges from +1 to −1 were calculated, in a supercell of 76 atoms whose images lie 8.4 Å apart. There, at one mean-value k-point, away from Γ, VASP relaxed twelve defect structures with PBEsol, and then, with r²SCAN+rVV10, the best at each charge that the defect held. A relaxation stops, often at its first step in the second functional, once it is predicted to gain under 4 meV more in the first or 8 meV in the second, and that gain is counted. One that runs out of steps may have up to 50 meV left. The size correction (after Kumagai and Oba) uses a static permittivity of 3.1 to 3.7 by axis. Of three sites it is on the one that is lowest at a charge of +1, by 0.47 and 1.85 eV in PBEsol. Its other charges were started only there, and on another site its levels may differ. Of the five sites that O has, only three were calculated.", "Only the nearest neighbours are listed, so longer bonds may be left out.", "The remaining notes are on the crystal's structure and ground state.", "In a crystal of molecules, the gap in r²SCAN+rVV10 was typically 35 to 45% narrower than by G₀W₀ in our tests."], "caution": "Some of these results are doubtful; see the notes after them.", "structure": {"cell": {"a": 8.413, "b": 9.443, "c": 9.797, "alpha": 75.25, "beta": 84.42, "gamma": 70.13}, "sites": [["C", "2i", 0.0126, 0.0578, 0.2875], ["C", "2i", 0.0385, 0.0155, 0.797], ["C", "2i", 0.0293, 0.5796, 0.1916], ["C", "2i", 0.046, 0.7752, 0.5426], ["C", "2i", 0.1036, 0.8525, 0.6301], ["C", "2i", 0.1597, 0.503, 0.0946], ["C", "2i", 0.2089, 1.0005, 0.7985], ["C", "2i", 0.2156, 0.3415, 0.1167], ["C", "2i", 0.2288, 0.5889, 0.9824], ["C", "2i", 0.2756, 0.8398, 0.6318], ["C", "2i", 0.3275, 0.9141, 0.7166], ["C", "2i", 0.3356, 0.2666, 0.0288], ["C", "2i", 0.3502, 0.5158, 0.8937], ["C", "2i", 0.364, 0.3372, 0.5735], ["C", "2i", 0.4017, 0.3555, 0.917], ["C", "2i", 0.4426, 0.2631, 0.4539], ["H", "2i", -0.0347, 0.701, 0.1424], ["H", "2i", 0.0538, 0.9164, 0.1398], ["H", "2i", 0.0648, 0.4791, 0.7786], ["H", "2i", 0.0878, 0.5752, 0.2883], ["H", "2i", 0.1451, 0.0449, 0.2928], ["H", "2i", 0.1412, 0.7183, 0.4706], ["H", "2i", 0.1639, 0.2746, 0.2051], ["H", "2i", 0.1883, 0.7142, 0.9641], ["H", "2i", 0.2519, 0.0557, 0.865], ["H", "2i", 0.2286, 0.3563, 0.5776], ["H", "2i", 0.3772, 0.1414, 0.0466], ["H", "2i", 0.4068, 0.5815, 0.8085], ["H", "2i", 0.3802, 0.3348, 0.3548], ["H", "2i", 0.3899, 0.4449, 0.5645], ["H", "2i", 0.4283, 0.1488, 0.474], ["H", "2i", 0.459, 0.9038, 0.721], ["O", "2i", 0.0983, 0.2287, 0.453], ["O", "2i", 0.3536, 0.888, 0.1215], ["O", "2i", 0.3711, 0.632, 0.2823], ["O", "2i", 0.3827, 0.7495, 0.5522], ["O", "2i", 0.4342, 0.2263, 0.7038], ["S", "2i", 0.4522, 0.7371, 0.1983]], "relaxed_in": "r²SCAN+rVV10", "starting_structure": "a measured one from the Crystallography Open Database"}, "values": {"host_band_gap_eV": 3.81, "stable_charges": [1, 0], "further_charges_may_be_stable": true, "transition_levels": [{"charges": "+1/0", "above_valence_band_eV": 1.19, "below_conduction_band_eV": 2.61}]}, "ground_state": {"method": "r²SCAN+rVV10", "program": "our DFT code", "energy_above_hull_meV_per_atom": 226, "magnetic_order": "none"}, "notes_on_the_results": {"notes": ["VASP then ran HSE06 on two of the defect's structures and on the perfect cell, with the atoms held. Those are the states that were stable in r²SCAN or might become so, and the hybrid hasn't tested any other charge. The valence-band top is the perfect cell's highest level, moved by r²SCAN's step from its k-point to the true top, and the gap of 3.8 eV is HSE06's by our DFT code.", "As the Fermi level rises through the gap, the defect's charge goes from +1 to 0. (+1/0) lies 1.19 eV above the valence-band top and 2.61 eV below the conduction-band bottom. No negative state was found to be stable in the gap.", "Counting from the valence-band top, the study from r²SCAN+rVV10's energies, in the same gap, has (+1/0) at 1.11 eV.", "At a charge of +1, it has 1 C at 1.32 Å, where O had 1 C at 1.22 Å, and lies 0.3 Å off the site. At a charge of 0, with one unpaired electron and 35% of the atoms' spin on one C, it has 1 C at 1.37 Å, where O had 1 C at 1.22 Å, and lies 0.3 Å off the site.", "At a charge of −1 the extra electrons spread widely from each of the search's usual starting structures that settled in PBEsol, whose conduction band lies too low. A DX centre isn't ruled out.", "HSE06 often makes so wide a gap too narrow, by a few tenths of an eV or, in the widest, by over 2 eV, so levels may lie further from one edge or both than is given, and one just inside the true gap may be missed."], "on_the_method": {"known_error": "Twenty donors' levels were 0.13 eV from measured ones on average, but the eight deeper than 0.1 eV were 0.3 off and the worst 1.2."}}, "run_times": {"this_property": ["Our DFT code, r²SCAN single point, 2 runs (76 atoms): 13 s (18 k-points) and 48 s (64 k-points) on 16 vCPUs (Intel Xeon).", "Our DFT code, r²SCAN single point with band energies, 3 runs (76 atoms): from 34 s (18 k-points, bands at 52 k-points) to 53 s (18 k-points, bands at 68 k-points) on 16 vCPUs (Intel Xeon), summing to 2.0 min.", "Our DFT code, HSE06 single point with band energies (76 atoms, 12 k-points, bands at 2 k-points): 2.9 min on 32 vCPUs (Intel Xeon).", "Our DFT code, r²SCAN DFPT Γ-point phonons, permittivity and Born charges with their ground state (76 atoms, 24 k-points, further k-points of its own for the field's response): 7.8 min on 16 vCPUs (Intel Xeon).", "pydefect, finite-size charge corrections, 12 runs: 2 to 3 s each on 4 vCPUs (AMD EPYC), summing to 27 s.", "Its runs, timed or not, include those on the perfect crystal, and the semilocal search for the defect's structures."]}}